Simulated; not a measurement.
{"formula": "LiHf2Al9", "space_group": "P4/mmm", "property": "electric field gradients and quadrupole couplings", "method": {"name": "r²SCAN", "program": "dft", "known_error": "In our tests on 74 crystals, 83 quadrupole couplings of various elements lay typically 10% from the measured ones, and within 25% four times in five, though small ones can be far off."}, "notes": ["The gradients are for atoms at rest. Vzz is the tensor's principal value of largest size. A coupling is the size of eQVzz/h, for the isotope's tabulated quadrupole moment Q (Stone, IAEA, INDC(NDS)-0833, 2021). A site's number counts its element's sites in the structure's order.", "Spin–orbit coupling is left out, which can move the gradients at and beside Hf. In our tests it moved some heavy elements' by next to nothing, and Bi's in Bi₂Se₃ by over half."], "caution": "Some of these results are doubtful; see the notes after them.", "structure": {"cell": {"a": 4.039, "c": 12.123}, "sites": [["Li", "1a", 0, 0, 0], ["Hf", "2g", 0, 0, 0.3329], ["Al", "1c", 0.5, 0.5, 0], ["Al", "2e", 0, 0.5, 0.5], ["Al", "2h", 0.5, 0.5, 0.3308], ["Al", "4i", 0, 0.5, 0.1603]], "relaxed_in": "r²SCAN", "starting_structure": "a calculated one from the Alexandria database"}, "values": {"sites": {"Li": {"Vzz_1e21_V_per_m2": 0.07, "asymmetry": 0.0, "isotope": "7Li", "quadrupole_coupling_size_MHz": 0.069, "highest_NQR_line_MHz": 0.035}, "Hf": {"Vzz_1e21_V_per_m2": -2.78, "asymmetry": 0.0, "isotope": "177Hf", "quadrupole_coupling_size_MHz": 227, "highest_NQR_line_MHz": 48.6}, "Al1": {"Vzz_1e21_V_per_m2": -0.25, "asymmetry": 0.0, "Vzz_axis": "along c", "isotope": "27Al", "quadrupole_coupling_size_MHz": 0.897, "highest_NQR_line_MHz": 0.269}, "Al2": {"Vzz_1e21_V_per_m2": 2.21, "asymmetry": 0.06, "Vzz_axis": "at right angles to c", "isotope": "27Al", "quadrupole_coupling_size_MHz": 7.83, "highest_NQR_line_MHz": 2.35}, "Al3": {"Vzz_1e21_V_per_m2": 2.62, "asymmetry": 0.0, "Vzz_axis": "along c", "isotope": "27Al", "quadrupole_coupling_size_MHz": 9.3, "highest_NQR_line_MHz": 2.79}, "Al4": {"Vzz_1e21_V_per_m2": 1.1, "asymmetry": 0.14, "Vzz_axis": "at right angles to c", "isotope": "27Al", "quadrupole_coupling_size_MHz": 3.89, "highest_NQR_line_MHz": 1.16}}}, "ground_state": {"method": "r²SCAN", "program": "dft", "energy_above_hull_meV_per_atom": 18, "magnetic_order": "none"}, "notes_on_the_results": {"notes": ["At Al1, a coarser mesh of k-points changes the gradient by 16%.", "By Löwdin's projections, Al2's p orbital along the axis of Vzz holds 0.64 electrons, and the two across it 0.77 each on average; Al3's p orbital along the axis of Vzz holds 0.61 electrons, and the two across it 0.77 each on average; Al4's p orbital along the axis of Vzz holds 0.66 electrons, and the two across it 0.77 each on average. These counts move charge from anions to cations, so they compare only between sites with like neighbours, and to about 0.03 electron. In our tests an imbalance of under 0.2 electron followed the gradient poorly.", "At Li and Hf, a coarser mesh of k-points may change the gradient by up to a quarter, or by 0.04 × 10²¹ V/m² where it is small."]}, "run_times": {"this_property": ["r²SCAN single point with electric field gradients (12 atoms, 968 k-points): 10 s on 16 vCPUs (Intel Xeon).", "r²SCAN single point with electric field gradients (12 atoms, 432 k-points): 17 s on 4 vCPUs (Intel Xeon).", "r²SCAN single point (12 atoms, 432 k-points): 21 s on 4 vCPUs (Intel Xeon).", "Together these used 5.2 vCPU-minutes."]}}